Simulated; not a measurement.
{"material": "amorphous Hf₀.₆La₀.₄O₁.₅₄N₀.₁₇ on GaAs", "family": "amorphous insulators on silicon, germanium and other cubic channels", "design": {"channel": "GaAs", "host": "Hf", "guest": "La", "share": 0.4, "nitrogen": 0.1}, "what": "one cell of amorphous Hf₀.₆La₀.₄O₁.₅₄N₀.₁₇", "formula": "Hf21La14N6O54", "method": "Quenched from the melt with the learned potential PET-MAD, which also gave the vibrations, and relaxed with its cell in r²SCAN (our DFT code). The gap with vibrations is from one snapshot, so its difference from the gap at rest is noisy. A gap is at Γ. It passes over one filled level for every 20 anions, and up to as many empty ones that are spread over fewer than ten atoms. The optical permittivity is from r²SCAN in VASP.", "check_against_measurements": {"summary": "This method failed its check, against internal photoemission from one group on 12 channels and photoemission from seven groups on silicon. Between channels, a change in the insulator's conduction edge over the channel's valence edge was 0.68 eV off (root mean square), where 0.5 was allowed and predicting no change gives 0.70. A change of insulator was 0.69 eV off for electrons, against 0.64, and 0.87 for holes, against 0.92. Without silica, both were about twice as far off as predicting no change. Against internal photoemission, the conduction edges of insulators other than silica lay 0.5 eV too low on silicon, on average, and 0.5 eV too high on germanium. Barriers for holes were 0.7 eV too high on average, and Al₂O₃'s and HfO₂'s on silicon 0.9 to 2.3 eV too high. Nine of the alloy channels weren't compared, SiGe among them. The channel's gap, which the barrier for electrons subtracts, is unchecked, as are the density, the permittivity and the bonds.", "properties": {}}, "caveats": ["By our own rule, a cell is partly crystallised if its cations' strongest Bragg peak is over half a perfect crystal's. Glassy ones have 0.15 to 0.4 of it, and some lie between.", "The hybrid's gaps of these glasses can miss those of real films by about 2 eV either way. Silica's is 9.9 eV against a measured 8.9 (Afanas'ev and Stesmans, 2000)."], "quench_ps": 13.8, "partly_crystallised": false, "density_g_cm3": 8.112, "optical_permittivity_zz": 4.532, "gap_ev": {"r2scan": 3.67, "hse06": 4.559, "dielectric_dependent_pbe0": 5.064, "dielectric_dependent_pbe0_with_vibrations": 4.702}, "cations": {"Hf": {"anions_around": 5.952, "median_bond_angstrom": 2.099}, "La": {"anions_around": 7.429, "median_bond_angstrom": 2.544}}, "largest_force_left_ev_angstrom": 0.041, "structure_from_learned_potential": {"lattice_angstrom": [[11.048, 0.0, 0.0], [0.0, 11.048, 0.0], [0.0, 0.0, 11.048]], "sites_fractional": [["O", 0.6919, 0.574, 0.0095], ["O", 0.1925, 0.0552, 0.7774], ["O", 0.759, 0.0163, 0.9771], ["Hf", 0.878, 0.3387, 0.3503], ["Hf", 0.3941, 0.9053, 0.6046], ["O", 0.0621, 0.3754, 0.3602], ["La", 0.117, 0.1897, 0.9205], ["O", 0.2581, 0.6108, 0.1925], ["Hf", 0.7805, 0.6971, 0.8986], ["La", 0.703, 0.8603, 0.6174], ["Hf", 0.3126, 0.1612, 0.3823], ["Hf", 0.7098, 0.4822, 0.194], ["O", 0.6335, 0.3469, 0.0881], ["O", 0.8742, 0.794, 0.0289], ["Hf", 0.8907, 0.7182, 0.3522], ["La", 0.5002, 0.4069, 0.4115], ["La", 0.8155, 0.1847, 0.1049], ["O", 0.6393, 0.814, 0.8969], ["O", 0.3169, 0.2713, 0.7749], ["O", 0.9534, 0.093, 0.8225], ["N", 0.6928, 0.3583, 0.3382], ["La", 0.0196, 0.7507, 0.6772], ["Hf", 0.9986, 0.4508, 0.8136], ["O", 0.6343, 0.8571, 0.3818], ["O", 0.0299, 0.6625, 0.2491], ["Hf", 0.2965, 0.6396, 0.5981], ["O", 0.6505, 0.408, 0.6447], ["O", 0.1992, 0.2176, 0.1127], ["O", 0.4714, 0.7312, 0.6425], ["O", 0.9675, 0.5372, 0.6469], ["N", 1.0, 0.0555, 0.0663], ["Hf", 0.1709, 0.1663, 0.6367], ["Hf", 0.3003, 0.432, 0.8437], ["La", 0.4491, 0.2028, 0.0956], ["La", 0.4875, 0.1732, 0.6791], ["O", 0.2411, 0.8058, 0.6734], ["Hf", 0.0839, 0.416, 0.5346], ["O", 0.5331, 0.5457, 0.2463], ["O", 0.4055, 0.4959, 0.5929], ["La", 0.0927, 0.7097, 0.0438], ["La", 0.4476, 0.6079, 0.0564], ["Hf", 0.2685, 0.9086, 0.8575], ["Hf", 0.5498, 0.7076, 0.3542], ["O", 0.879, 0.1562, 0.3256], ["O", 0.2262, 0.2919, 0.5109], ["O", 0.1319, 0.4237, 0.9389], ["O", 0.3582, 0.414, 0.017], ["O", 0.8581, 0.8373, 0.778], ["O", 0.1281, 0.0895, 0.3442], ["N", 0.194, 0.8593, 0.1982], ["O", 0.4725, 0.5183, 0.8342], ["O", 0.4947, 0.7785, 0.1888], ["O", 0.7324, 0.6728, 0.2558], ["La", 0.6567, 0.3861, 0.8886], ["Hf", 0.5954, 0.996, 0.8827], ["O", 0.4797, 0.2053, 0.4627], ["O", 0.3205, 0.7735, 0.9813], ["La", 0.652, 0.0904, 0.3921], ["O", 0.5405, 0.9854, 0.5485], ["N", 0.0721, 0.3133, 0.7034], ["O", 0.5086, 0.9851, 0.0412], ["O", 0.0513, 0.8257, 0.4364], ["O", 0.2087, 0.561, 0.7427], ["O", 0.0286, 0.0869, 0.5672], ["O", 0.8621, 0.3459, 0.8632], ["O", 0.6238, 0.6003, 0.495], ["O", 0.267, 0.0148, 0.0077], ["O", 0.6771, 0.0656, 0.7277], ["O", 0.8469, 0.7165, 0.5352], ["O", 0.869, 0.8941, 0.2937], ["O", 0.6607, 0.0877, 0.194], ["O", 0.1654, 0.5836, 0.4871], ["O", 0.5535, 0.192, 0.8948], ["O", 0.0881, 0.8488, 0.8823], ["Hf", 0.927, 0.9513, 0.9278], ["Hf", 0.7977, 0.5243, 0.5601], ["O", 0.3604, 0.734, 0.4279], ["O", 0.3514, 0.3141, 0.2821], ["N", 0.4325, 0.9644, 0.7725], ["Hf", 0.3718, 0.9029, 0.1328], ["O", 0.304, 0.0595, 0.548], ["Hf", 0.553, 0.5701, 0.6761], ["Hf", 0.1873, 0.7298, 0.3254], ["La", 0.1814, 0.41, 0.1878], ["Hf", 0.9687, 0.0049, 0.4094], ["N", 0.3653, 0.0539, 0.244], ["O", 0.9551, 0.6191, 0.8785], ["O", 0.8767, 0.3948, 0.1708], ["O", 0.8899, 0.3529, 0.537], ["Hf", 0.1523, 0.0456, 0.17], ["O", 0.7251, 0.616, 0.7336], ["O", 0.8159, 0.0092, 0.5186], ["La", 0.8585, 0.1782, 0.6711], ["La", 0.7017, 0.8767, 0.1499], ["O", 0.8688, 0.5334, 0.3942]]}, "structure_after_r2scan": {"lattice_angstrom": [[11.032, -0.015, 0.06], [-0.015, 10.919, 0.037], [0.06, 0.037, 11.286]], "sites_fractional": [["O", 0.6893, 0.5749, 0.0089], ["O", 0.1996, 0.0564, 0.778], ["O", 0.76, 0.0211, 0.9765], ["Hf", 0.8777, 0.3425, 0.3504], ["Hf", 0.3942, 0.9073, 0.6136], ["O", 0.0624, 0.3758, 0.3611], ["La", 0.1236, 0.1892, 0.9205], ["O", 0.2575, 0.6078, 0.1901], ["Hf", 0.7787, 0.6974, 0.8967], ["La", 0.7031, 0.8604, 0.6225], ["Hf", 0.3117, 0.1589, 0.3835], ["Hf", 0.7076, 0.4812, 0.1913], ["O", 0.6373, 0.343, 0.0869], ["O", 0.8722, 0.7919, 0.0263], ["Hf", 0.8926, 0.7193, 0.3558], ["La", 0.4968, 0.4081, 0.4097], ["La", 0.8164, 0.1858, 0.1089], ["O", 0.6395, 0.8162, 0.9004], ["O", 0.3179, 0.2768, 0.7729], ["O", 0.9604, 0.0928, 0.8229], ["N", 0.6924, 0.3618, 0.3363], ["La", 0.0206, 0.7493, 0.6836], ["Hf", 0.9991, 0.4498, 0.8111], ["O", 0.6306, 0.859, 0.3774], ["O", 0.0298, 0.66, 0.2502], ["Hf", 0.2956, 0.6386, 0.5929], ["O", 0.6505, 0.4049, 0.6483], ["O", 0.2014, 0.2176, 0.1111], ["O", 0.4714, 0.7316, 0.6372], ["O", 0.9656, 0.5357, 0.648], ["N", 0.0001, 0.0543, 0.0661], ["Hf", 0.1702, 0.164, 0.637], ["Hf", 0.3019, 0.4366, 0.8418], ["La", 0.4487, 0.2061, 0.0974], ["La", 0.4898, 0.1769, 0.6778], ["O", 0.2401, 0.8047, 0.6697], ["Hf", 0.081, 0.4146, 0.5332], ["O", 0.5326, 0.5436, 0.2435], ["O", 0.4043, 0.4926, 0.5939], ["La", 0.0897, 0.7115, 0.0478], ["La", 0.4483, 0.6073, 0.0553], ["Hf", 0.2698, 0.9088, 0.8633], ["Hf", 0.5504, 0.7062, 0.3525], ["O", 0.8796, 0.1578, 0.328], ["O", 0.2221, 0.2896, 0.5101], ["O", 0.1314, 0.422, 0.9334], ["O", 0.3586, 0.416, 0.0135], ["O", 0.8579, 0.841, 0.7798], ["O", 0.1272, 0.0892, 0.3417], ["N", 0.1932, 0.8566, 0.1951], ["O", 0.4736, 0.521, 0.8312], ["O", 0.4971, 0.7792, 0.1885], ["O", 0.7353, 0.6706, 0.2583], ["La", 0.655, 0.3855, 0.8883], ["Hf", 0.5952, 0.0006, 0.8856], ["O", 0.4804, 0.2048, 0.4598], ["O", 0.3206, 0.7716, 0.9831], ["La", 0.654, 0.0875, 0.3924], ["O", 0.5427, 0.9847, 0.5531], ["N", 0.0684, 0.3103, 0.7006], ["O", 0.5072, 0.9894, 0.0412], ["O", 0.0519, 0.8249, 0.4303], ["O", 0.2073, 0.5603, 0.7378], ["O", 0.0314, 0.0798, 0.5676], ["O", 0.8605, 0.3464, 0.8603], ["O", 0.6236, 0.5986, 0.4942], ["O", 0.2664, 0.0147, 0.0083], ["O", 0.6769, 0.07, 0.7318], ["O", 0.8476, 0.7201, 0.5367], ["O", 0.8677, 0.8963, 0.2958], ["O", 0.6626, 0.0847, 0.1962], ["O", 0.1617, 0.5843, 0.4886], ["O", 0.5488, 0.1951, 0.8951], ["O", 0.0896, 0.8494, 0.8833], ["Hf", 0.9266, 0.9532, 0.9283], ["Hf", 0.7981, 0.5255, 0.5625], ["O", 0.3615, 0.7202, 0.4205], ["O", 0.3476, 0.3142, 0.2844], ["N", 0.435, 0.9637, 0.7759], ["Hf", 0.3731, 0.9034, 0.1334], ["O", 0.3064, 0.0601, 0.5489], ["Hf", 0.5514, 0.5681, 0.6729], ["Hf", 0.1877, 0.7269, 0.3228], ["La", 0.178, 0.4094, 0.1884], ["Hf", 0.9685, 0.0056, 0.4112], ["N", 0.3628, 0.0529, 0.2438], ["O", 0.9541, 0.6205, 0.8729], ["O", 0.8788, 0.3987, 0.1744], ["O", 0.8876, 0.3503, 0.5349], ["Hf", 0.1504, 0.0455, 0.1699], ["O", 0.7209, 0.62, 0.733], ["O", 0.8153, 0.0101, 0.5203], ["La", 0.8616, 0.1771, 0.6735], ["La", 0.7034, 0.8749, 0.15], ["O", 0.8736, 0.5351, 0.4026]]}, "run_times": ["r²SCAN and HSE06 on the channel's crystal in our DFT code (8 atoms): 46 s on 16 vCPUs (Intel Xeon).", "melt, quench and vibrations of the glass with PET-MAD, 6 runs (95 atoms): 2,082 to 2,188 s each on 4 vCPUs (AMD EPYC).", "r²SCAN relaxation of the glass in our DFT code, 6 runs (95 atoms): 188 to 1,425 s each on 16 vCPUs (AMD EPYC, Intel Xeon).", "levels of the glass in our DFT code, once with HSE06 and twice with dielectric-dependent PBE0, 6 runs (95 atoms): 432 to 1,003 s each on 16 vCPUs (AMD EPYC, Intel Xeon).", "melt and quench of the insulator on the channel with PET-MAD, 10 runs (222 atoms): 527 to 1,521 s each on 16 vCPUs (AMD EPYC, Intel Xeon).", "r²SCAN relaxation of the stack in our DFT code, 10 runs (222 atoms): 292 to 665 s each on 16 vCPUs (AMD EPYC, Intel Xeon)."]}